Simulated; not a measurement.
{"formula": "Na3FeSn3S8", "space_group": "R-3m", "property": "relaxed structure and formation energy", "method": {"name": "r²SCAN", "program": "dft", "known_error": "On magnetic metals in our tests, it missed measured formation enthalpies by 0.08 eV per atom and volumes by 2% on average. Its competing phases and elements may have used any of our builds. Put on one zero, their energies agreed within 0.13 meV per atom in nine of ten, but about one magnetic run in fifty ended in another state."}, "notes": ["A learned potential took the relaxation's first steps, and DFT finished it. No distortion of lower symmetry was looked for, except any that an order of spins or orbitals brings, so the crystal may be unstable against one.", "The values with spin–orbit coupling rest on a further run, with no atom moved and the spins started along c. All the others leave it out.", "The hull is built from a list of measured and predicted phases of these elements, in the same method. Most of those were relaxed by a learned potential and then loosely by DFT, which in a few left the potential's cell as it was.", "In our tests the cohesive energies of 22 transition metals missed by 0.4 eV per atom on average, and a compound carries its elements' errors in proportion.", "The states at the Fermi level are averaged over about 0.1 eV.", "A label such as S1 counts that element's sites, in the structure's order.", "Our list of phases has no other structure of this formula, so none was compared.", "Without a U, r²SCAN can turn an insulating sulfide or selenide with moments into a metal, as r²SCAN did GaV₄S₈ in our tests, though most such metals had no gap in HSE06 either.", "r²SCAN can give a metal moments that are too large, or that the real one lacks, and can choose the wrong order."], "caution": "Some of these results are doubtful; see the notes after them.", "structure": {"cell": {"a": 7.499, "c": 20.27}, "sites": [["Na", "9d", 0.5, 0, 0.5], ["Fe", "3a", 0, 0, 0], ["Sn", "9e", 0.5, 0, 0], ["S", "6c", 0, 0, 0.257], ["S", "18h", 0.1604, 0.8396, 0.0682]], "relaxed_in": "r²SCAN", "before_relaxation": {"source": "a calculated one from the Alexandria database", "space_group": "R-3m", "cell": {"a": 7.505, "c": 20.541}, "sites": [["Na", "9d", 0.5, 0, 0.5], ["Fe", "3a", 0, 0, 0], ["Sn", "9e", 0.5, 0, 0], ["S", "6c", 0, 0, 0.2558], ["S", "18h", 0.147, 0.853, 0.0644]]}}, "values": {"formation_energy_eV_per_atom": -0.784, "energy_above_hull_meV_per_atom": 43, "cohesive_energy_eV_per_atom": 3.54, "band_gap_eV": 0.0, "states_at_fermi_level_per_eV_per_atom": 0.2, "unenhanced_sommerfeld_coefficient_mJ_per_K2_per_mol_of_atoms": 0.47, "density_g_per_cm3": 3.72, "volume_Å3_per_atom": 21.94, "magnetic_order": "antiferromagnetic", "kind_of_order_is_decided_in_this_method": true, "net_moment_μB_per_formula_unit": 0.0, "formation_energy_with_spin_orbit_eV_per_atom": -0.78, "band_gap_with_spin_orbit_eV": 0.0, "states_at_fermi_level_with_spin_orbit_per_eV_per_atom": 0.2, "dimensions_of_bonding": 3, "is_polar": false, "nearest_neighbours_Å": {"Fe–S": 2.5, "Sn–S": 2.6, "Na–S": 2.84}, "neighbours": {"Na": "6 S (2 at 2.84 and 4 at 2.92 Å) [NaS₆ octahedron, angles 76 to 104°]", "Fe": "6 S at 2.50 Å [FeS₆ octahedron]", "Sn": "6 S (4 at 2.60 and 2 at 2.66 Å) [SnS₆ octahedron, angles 83 to 97°]", "S1": "3 Sn at 2.66 Å and 3 Na at 2.84 Å", "S2": "1 Fe at 2.50 Å, 2 Sn at 2.60 Å and 2 Na at 2.92 Å"}, "shortest_distances_of_other_pairs_Å": {"Na–Na": 3.75, "Fe–Sn": 3.75, "Sn–Sn": 3.75}, "lowest_mixture_of_other_formulas": [{"formula": "Na2SnS3", "space_group": "C2/c", "share_of_atoms": 0.6, "formation_energy_eV_per_atom": -1.033, "structure_is_by_analogy": true}, {"formula": "Sn2S3", "space_group": "Pnma", "share_of_atoms": 0.25, "formation_energy_eV_per_atom": -0.491, "structure_is_from": "the Materials Project"}, {"formula": "Fe4S5", "space_group": "P4/n", "share_of_atoms": 0.15, "formation_energy_eV_per_atom": -0.563, "structure_is_from": "Alexandria"}], "energy_above_that_mixture_meV_per_atom": 43}, "notes_on_the_results": {"notes": ["Through its 6 S, Na shares edges with 4 Na, 2 Fe and 4 Sn, and corners with 6 Sn. Through its 6 S, Fe shares edges with 6 Na and 6 Sn. Through its 6 S, Sn shares edges with 4 Na, 2 Fe and 4 Sn, and corners with 6 Na.", "The formation energy is relative to bcc Na, ferromagnetic bcc Fe, grey Sn and orthorhombic S₈.", "A non-collinear magnetic order, of which none was calculated, is likely to be lower."]}, "run_times": {"relaxation_and_ground_state": ["The learned potential PET-OMat, first guess at the structure, which DFT may not use (15 atoms): 11 s on 4 vCPUs (AMD EPYC).", "r²SCAN single point, 7 runs (15 atoms): from 14 s (100 k-points, light settings) to 28 s (3×3×3 k-mesh, spin-polarised) on 4 vCPUs (Intel Xeon), summing to 2.6 min.", "r²SCAN single point, 13 runs: from 6 s (15 atoms, 128 k-points, spin-polarised, light settings) to 45 s (30 atoms, 144 k-points, spin-polarised) on 16 vCPUs (Intel Xeon), summing to 4.5 min.", "r²SCAN relaxation, 5 runs (spin-polarised): from 13 s (15 atoms, 100 k-points, 6 steps) to 59 s (30 atoms, 64 k-points, 6 steps) on 16 vCPUs (Intel Xeon), summing to 2.5 min.", "r²SCAN single point with band energies (30 atoms, 144 k-points, bands at 121 k-points, spin-polarised): 2.7 min on 16 vCPUs (Intel Xeon).", "r²SCAN single point with density of states (30 atoms, 30 k-points, 240-point k-mesh for the density of states, spin-polarised): 61 s on 16 vCPUs (Intel Xeon).", "r²SCAN+SOC single point with density of states (30 atoms, 30 k-points, 240-point k-mesh for the density of states): 3.3 min on 16 vCPUs (Intel Xeon).", "Together these used 3.9 vCPU-hours."]}}